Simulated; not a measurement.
{"formula": "NaVTe2", "space_group": "C2/m", "property": "magnetic ground state among collinear orders", "method": {"name": "r²SCAN+rVV10", "program": "dft", "known_error": "On metals of V to Ni other than oxides and halides in our tests, it told rightly whether a magnet has a net moment or is an antiferromagnet in 82 of 96, made strong magnets' net moments 14% too large on average, and gave moments to 13 of 22 that have no magnetic order. Its competing phases and elements may have used any of our builds. Put on one zero, their energies agreed within 0.13 meV per atom in nine of ten, but about one magnetic run in fifty ended in another state."}, "notes": ["The moments are spins alone, and a site's is that within a sphere whose radius is about 0.4 of its atom's shortest bond.", "The values with spin–orbit coupling rest on a further run, with no atom moved and the spins started along c. All the others leave it out.", "The polarisation is averaged over about 0.1 eV.", "Moments that are too large can reverse the polarisation's sign, as they do in iron.", "In our tests, without rVV10, r²SCAN made most magnetic metals' net moments too large, a few by over half. A weak moment can be several times too large, and even a large one may not be real."], "caution": "Some of these results are doubtful; see the notes after them.", "values": {"magnetic_order": "ferromagnetic", "kind_of_order_is_decided_in_this_method": false, "net_moment_μB_per_formula_unit": 2.08, "magnetisation_T": 0.23, "site_moments_μB": {"V": 2.13, "Te": -0.11}, "spin_polarisation_at_fermi_level_percent": 78, "with_spin_orbit": {"sizes_of_spin_moments_μB": {"V": 2.14}, "net_spin_moment_μB_per_formula_unit": 2.11}, "without_it_on_the_same_k_points": {"sizes_of_spin_moments_μB": {"V": 2.13}, "net_spin_moment_μB_per_formula_unit": 2.07}, "list_of_orders_from_another_structure_or_filling": [{"order": "parallel spins", "energy_meV_per_magnetic_atom": 0}, {"order": "spins opposed in none of the V–V pairs at 3.85 Å, none at 4.10 Å and all at 7.42 Å", "energy_meV_per_magnetic_atom": 3.6}, {"order": "spins opposed in all of the V–V pairs at 3.85 Å, half at 4.10 Å and none at 7.42 Å", "energy_meV_per_magnetic_atom": 64}, {"order": "spins opposed in none of the V–V pairs at 3.85 Å, all at 4.10 Å and all at 7.42 Å", "energy_meV_per_magnetic_atom": 72}]}, "structure": {"cell": {"a": 7.248, "b": 3.846, "c": 7.421, "beta": 90.29}, "sites": [["Na", "2a", 0, 0, 0], ["V", "2c", 0, 0, 0.5], ["Te", "4i", 0.3222, 0, 0.2908]], "relaxed_in": "r²SCAN+rVV10", "starting_structure": "a calculated one, made by putting other elements into a structure from the Materials Project or the Crystallography Open Database and relaxing it with the learned potential PET-OMat"}, "ground_state": {"method": "r²SCAN+rVV10", "program": "dft", "energy_above_hull_meV_per_atom": 0}, "notes_on_the_results": {"notes": ["By their coarse meshes of k-points, the list's energies can be several meV off.", "The runs in the list of orders had another structure, spin state or filling of the orbitals than the ground state, so their energies don't measure the coupling of its spins.", "The crystal's relaxation began in space group P-3m1 with 4 atoms in the primitive cell, and didn't keep that symmetry.", "The magnetic order is undecided, since the lowest states are too close to rank with confidence. One of them has opposed spins and no net moment, and the values are for another.", "This is the lowest state found from 17 collinear starts. The list's distances and energies, per V, are from rougher runs with fewer k-points, on one structure close to the final one. With the two compared states relaxed and with the full k-points, the best other state lies 2.2 meV per V higher. The list leaves out further states, from +74 up.", "The starting structure's symmetry leaves electrons in a partly filled degenerate level, so strains that split it were tried too, and led to this state.", "Parallel spins gain 59 meV per V on leaving the crystal's symmetry, under which the electrons share a degenerate level's orbitals equally. That comes from filling some of those orbitals rather than others, together with the distortion, and mostly from the filling if the atoms hardly move."]}}